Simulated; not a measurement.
{"formula": "RbZnSb", "space_group": "P-6m2", "property": "relaxed structure and formation energy", "method": {"name": "r²SCAN+rVV10", "program": "dft"}, "notes": ["A learned potential took the relaxation's first steps, and DFT finished it. No distortion of lower symmetry was looked for, except any that an order of spins or orbitals brings, so the crystal may be unstable against one.", "The values with spin–orbit coupling rest on a further run, with no atom moved. All the others leave it out.", "The hull is built from a list of measured and predicted phases of these elements, in the same method. Most of those were relaxed by a learned potential and then loosely by DFT, which in a few left the potential's cell as it was.", "The formation energy is relative to bcc Rb, hcp Zn and rhombohedral Sb.", "Without spin–orbit coupling, a narrow gap in r²SCAN+rVV10 of a compound of Sb, Te, Hg or Tl can be too wide as well as too narrow.", "With spin–orbit coupling a gap in r²SCAN+rVV10 is usually too narrow, so it needn't be nearer the real one than the gap without."], "structure": {"cell": {"a": 4.519, "c": 5.588}, "sites": [["Rb", "1a", 0, 0, 0], ["Zn", "1d", "1/3", "2/3", 0.5], ["Sb", "1f", "2/3", "1/3", 0.5]], "relaxed_in": "r²SCAN+rVV10", "before_relaxation": {"source": "a calculated one from the Alexandria database", "space_group": "P-6m2", "cell": {"a": 4.597, "c": 5.725}, "sites": [["Rb", "1a", 0, 0, 0], ["Zn", "1d", "1/3", "2/3", 0.5], ["Sb", "1f", "2/3", "1/3", 0.5]]}}, "values": {"formation_energy_eV_per_atom": -0.486, "energy_above_hull_meV_per_atom": 5, "cohesive_energy_eV_per_atom": 2.26, "band_gap_eV": 0.83, "gap_is_direct": false, "least_direct_gap_eV": 0.94, "density_g_per_cm3": 4.58, "volume_Å3_per_atom": 32.94, "magnetic_order": "none", "formation_energy_with_spin_orbit_eV_per_atom": -0.486, "band_gap_with_spin_orbit_eV": 0.65, "least_direct_gap_with_spin_orbit_eV": 0.76, "dimensions_of_bonding": 3, "is_polar": false, "nearest_neighbours_Å": {"Zn–Sb": 2.61, "Rb–Zn": 3.82}, "neighbours": {"Rb": "6 Zn at 3.82 Å, 6 Sb at 3.82 Å and 6 Rb at 4.52 Å", "Zn": "3 Sb at 2.61 Å and 6 Rb at 3.82 Å", "Sb": "3 Zn at 2.61 Å and 6 Rb at 3.82 Å"}, "lowest_mixture_of_other_formulas": [{"formula": "RbZn2Sb2", "space_group": "I4/mmm", "share_of_atoms": 0.562, "formation_energy_eV_per_atom": -0.33, "structure_is_from": "Alexandria"}, {"formula": "Rb4ZnSb2", "space_group": "C222_1", "share_of_atoms": 0.379, "formation_energy_eV_per_atom": -0.544, "structure_is_from": "our own calculations"}, {"formula": "RbZn13", "space_group": "Fm-3c", "share_of_atoms": 0.058, "formation_energy_eV_per_atom": -0.081, "structure_is_from": "the Materials Project"}], "energy_above_that_mixture_meV_per_atom": -89}, "notes_on_the_results": {"notes": ["The crystal lies 5 meV per atom above another structure of this formula, one built by analogy with a form of KZnSb, in space group P6_3/mmc. That structure has a formation energy of −0.491 eV per atom and 32.8 Å³ per atom, and is listed with 6 atoms in its primitive cell. On its own mesh of k-points, that structure's gap is 0.9 eV in r²SCAN+rVV10 (a full calculation, which looks between those k-points, may find it up to 1 eV narrower, or closed).", "No moments survive from a start with parallel spins.", "The band gap is indirect, from A to Γ. The least direct gap lies at Γ."], "on_the_method": {"known_error": "On compounds with a large volume per atom in our tests, it missed measured formation enthalpies by 0.06 eV per atom and volumes by 1.7% on average. Its competing phases and elements may have used any of our builds. Put on one zero, their energies agreed within 0.13 meV per atom in nine of ten, but about one magnetic run in fifty ended in another state."}}, "run_times": {"relaxation_and_ground_state": ["The learned potential PET-MAD, first guess at the structure, which DFT may not use (3 atoms): 10 s on 4 vCPUs (Intel Xeon).", "r²SCAN+rVV10 single point, 4 runs (3 atoms): from 5 s (8×8×8 k-mesh) to 9 s (100 k-points, spin-polarised) on 4 vCPUs (Intel Xeon), summing to 28 s.", "r²SCAN+rVV10 relaxation (3 atoms, 245 k-points, 5 steps): 10 s on 4 vCPUs (Intel Xeon).", "r²SCAN+rVV10 single point with band energies, 2 runs (3 atoms, 294 k-points): 6 s (bands at 6 k-points) and 12 s (bands at 115 k-points) on 4 vCPUs (Intel Xeon).", "r²SCAN+rVV10+SOC single point with band energies (3 atoms, 180 k-points, bands at 9 k-points): 11 s on 4 vCPUs (Intel Xeon).", "r²SCAN+rVV10+SOC single point with band energies (3 atoms, 180 k-points, with a search for the band edges over many further k-points): 6 s on 16 vCPUs (Intel Xeon).", "Together these used 6.7 vCPU-minutes."]}}